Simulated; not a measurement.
{"formula": "Ca5P3", "space_group": "Pnma", "property": "relaxed structure and formation energy", "method": {"name": "r²SCAN+rVV10", "program": "dft", "known_error": "On compounds with a large volume per atom in our tests, it missed measured formation enthalpies by 0.06 eV per atom and volumes by 1.7% on average. Its competing phases and elements may have used any of our builds. Put on one zero, their energies agreed within 0.13 meV per atom in nine of ten, but about one magnetic run in fifty ended in another state."}, "notes": ["A learned potential took the relaxation's first steps, and DFT finished it. No distortion of lower symmetry was looked for, except any that an order of spins or orbitals brings, so the crystal may be unstable against one.", "A label such as Ca1 counts that element's sites, in the structure's order.", "The formation energy is relative to fcc Ca and black P (measured enthalpies usually start from red P or else from white P, which lies higher).", "Its gap is called direct or indirect in the zone of the magnetic cell, which is twice as large as the crystal's primitive cell and folds its bands.", "r²SCAN+rVV10 can choose the wrong magnetic order, or give one to a crystal that really has none."], "caution": "Some of these results are doubtful; see the notes after them.", "structure": {"cell": {"a": 11.813, "b": 8.697, "c": 7.673}, "sites": [["Ca", "4c", 0.004, 0.25, 0.0363], ["Ca", "4c", 0.2207, 0.25, 0.3195], ["Ca", "4c", 0.3007, 0.25, 0.8423], ["Ca", "8d", 0.0872, 0.0359, 0.6819], ["P", "4c", 0.4872, 0.25, 0.0735], ["P", "8d", 0.173, 0.5096, 0.051]], "relaxed_in": "r²SCAN+rVV10", "before_relaxation": {"source": "a guess, made by putting other elements into another crystal's structure, and relaxing or resizing it with learned potentials", "space_group": "Pnma", "cell": {"a": 11.933, "b": 8.732, "c": 7.684}, "sites": [["Ca", "4c", 0.0025, 0.25, 0.0406], ["Ca", "4c", 0.2186, 0.25, 0.3201], ["Ca", "4c", 0.3033, 0.25, 0.8402], ["Ca", "8d", 0.0883, 0.0335, 0.6809], ["P", "4c", 0.4894, 0.25, 0.0687], ["P", "8d", 0.1727, 0.5061, 0.0466]]}}, "values": {"formation_energy_eV_per_atom": -1.271, "energy_above_hull_meV_per_atom": 9, "cohesive_energy_eV_per_atom": 3.99, "band_gap_eV": 0.79, "gap_is_direct": false, "least_direct_gap_eV": 0.83, "density_g_per_cm3": 2.47, "volume_Å3_per_atom": 24.63, "magnetic_order": "antiferromagnetic", "kind_of_order_is_decided_in_this_method": true, "net_moment_μB_per_formula_unit": 0.0, "dimensions_of_bonding": 3, "is_polar": false, "nearest_neighbours_Å": {"Ca–P": 2.77}, "neighbours": {"Ca1": "5 P (1 at 3.00, 2 at 3.02 and 2 at 3.03 Å) [CaP₅ square pyramid]", "Ca2": "6 P (5 at 2.88 to 3.11 and 1 at 3.67 Å) and 4 Ca (1 at 3.36, 1 at 3.52 and 2 at 3.53 Å) [CaP₆ octahedron, uneven bonds, angles 79 to 103°]", "Ca3": "5 P (1 at 2.83, 2 at 3.08 and 2 at 3.15 Å) [CaP₅ square pyramid]", "Ca4": "5 P (4 at 2.77 to 3.03 and 1 at 3.70 Å) and 7 Ca at 3.37 to 3.72 Å", "P1": "8 Ca (7 at 2.77 to 3.00 and 1 at 3.67 Å)", "P2": "9 Ca (8 at 3.01 to 3.15 and 1 at 3.70 Å)"}, "lowest_mixture_of_other_formulas": [{"formula": "Ca3P2", "space_group": "C2/m", "share_of_atoms": 0.938, "formation_energy_eV_per_atom": -1.333, "structure_is_from": "OQMD"}, {"formula": "Ca", "share_of_atoms": 0.062}], "energy_above_that_mixture_meV_per_atom": -22}, "notes_on_the_results": {"notes": ["The hull is built from a list of measured and predicted phases of these elements, in the same method. Most of those were relaxed by a learned potential and then loosely by DFT, which in a few left the potential's cell as it was. Unlike the crystal, the competing phases and elements weren't searched for opposed orders of spins that no one atom holds, which could lower some of them.", "Through its 5 to 6 P, each Ca shares faces with 1 to 5 Ca, edges with 6 to 11 Ca, and corners with 14 to 17 Ca (Ca–P–Ca 78 to 158°).", "The crystal lies 9 meV per atom above another structure of this formula, one built by analogy with a form of Ca₅As₃, in space group P6_3/mcm. That structure has a formation energy of −1.280 eV per atom and 24.5 Å³ per atom, and is listed with 16 atoms in its primitive cell. On its own mesh of k-points, that structure's gap is zero in r²SCAN+rVV10 (a full calculation may find another magnetic order, and a gap that differs by about 1 eV).", "The relaxed crystal is itself among the listed phases, one built by analogy with a form of Ca₅Sb₃.", "Each spin is spread over several atoms or lies between them. The spin density's absolute value adds up to 0.95 μB per formula unit, and the moments within atomic spheres, without their signs, to 0.26. The state that counts as parallel spins has a net moment of 1.00 μB per formula unit.", "Where a spin is spread over several atoms, as here, the gap in r²SCAN+rVV10 was typically about half of HSE06's in our tests."]}, "run_times": {"relaxation_and_ground_state": ["The learned potential PET-MAD, first guess at the structure, which DFT may not use (32 atoms): 8 s on 4 vCPUs (Intel Xeon).", "r²SCAN+rVV10 single point, 17 runs: from 12 s (32 atoms, 24 k-points, spin-polarised, light settings) to 38 s (32 atoms, 120 k-points) on 16 vCPUs, summing to 7.2 min.", "r²SCAN+rVV10 relaxation, 3 runs (32 atoms): from 34 s (24 k-points, 6 steps) to 60 s (24 k-points, spin-polarised, 5 steps) on 16 vCPUs (Intel Xeon), summing to 2.2 min.", "r²SCAN+rVV10 single point, 24 runs (spin-polarised, light settings): from 61 s (32 atoms, 18 k-points) to 10 min (64 atoms, 9 k-points) on 4 vCPUs (Intel Xeon), summing to 69 min.", "r²SCAN+rVV10 single point, 6 runs (64 atoms, spin-polarised): from 2.4 min to 8.2 min (both of those: 32 k-points) on 16 vCPUs (Intel Xeon), summing to 25 min.", "r²SCAN+rVV10 single point with band energies, 3 runs (64 atoms, 32 k-points, spin-polarised): from 4.0 min (bands at 21 k-points) to 15 min (bands at 89 k-points) on 16 vCPUs (Intel Xeon), summing to 32 min.", "Together these used 22 vCPU-hours."]}}